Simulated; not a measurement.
{"formula": "CsCdAuTe2", "space_group": "Cmme", "property": "electric field gradients and quadrupole couplings", "method": {"name": "r²SCAN+rVV10", "program": "dft", "known_error": "These runs use's own PAW data, which differ from the ground state's."}, "notes": ["The gradients are for atoms at rest. Vzz is the tensor's principal value of largest size. A coupling is the size of eQVzz/h, for the isotope's tabulated quadrupole moment Q (Stone, IAEA, INDC(NDS)-0833, 2021).", "Spin–orbit coupling is left out, which can move the gradients at and beside Au and Te. In our tests it moved some heavy elements' by next to nothing, and Bi's in Bi₂Se₃ by over half.", "The remaining notes are on the crystal's structure and ground state.", "The gap in r²SCAN+rVV10 is typically 20 to 30% too narrow, by our tests.", "With spin–orbit coupling a gap in r²SCAN+rVV10 is usually too narrow, so it needn't be nearer the real one than the gap without."], "caution": "Some of these results are doubtful; see the notes after them.", "structure": {"cell": {"a": 6.881, "b": 14.983, "c": 6.923}, "sites": [["Cs", "4g", 0, 0.25, 0.2723], ["Cd", "4a", 0.25, 0, 0], ["Au", "4d", 0, 0, 0.5], ["Te", "8m", 0, 0.1146, 0.7789]], "relaxed_in": "r²SCAN+rVV10", "starting_structure": "a calculated one from the Alexandria database"}, "values": {"sites": {"Cs": {"Vzz_1e21_V_per_m2": 1.76, "asymmetry": 0.38, "isotope": "133Cs", "quadrupole_coupling_size_MHz": 0.146, "highest_NQR_line_MHz": 0.031}, "Cd": {"Vzz_1e21_V_per_m2": 3.0, "asymmetry": 0.79}, "Au": {"Vzz_1e21_V_per_m2": -45.9, "asymmetry": 0.35, "Vzz_axis": "towards a neighbouring Te", "isotope": "197Au", "quadrupole_coupling_size_MHz": 607, "highest_NQR_line_MHz": 309}, "Te": {"Vzz_1e21_V_per_m2": -11.6, "asymmetry": 0.88}}}, "ground_state": {"method": "r²SCAN+rVV10", "program": "dft", "energy_above_hull_meV_per_atom": 6, "magnetic_order": "none"}, "notes_on_the_results": {"notes": ["By Löwdin's projections in the DFT code, Au's d orbitals hold 9.78 electrons, and dxy + dx²−y² − (dxz + dyz)/2 − dz² is +0.16, with z along the axis of Vzz. These counts move charge from anions to cations, so they compare only between sites with like neighbours, and to about 0.03 electron. A positive imbalance makes Vzz more positive, but uneven p orbitals, which aren't counted, often outweigh it.", "The gradient at Au is less sure than the known error says. Those of linear gold(I) were 11 to 38% too small, and those of square-planar gold(III) up to 1.9 mm/s off, most of all where the measured one is near zero.", "Where the asymmetry is near 1, Vzz's sign and axis say little."]}, "run_times": {"this_property": ["r²SCAN+rVV10 single point with electric field gradients (10 atoms, 120 k-points): 40 s on 4 vCPUs (Intel Xeon).", "r²SCAN+rVV10 single point (10 atoms, 120 k-points): 73 s on 4 vCPUs (Intel Xeon).", "Together these used 7.5 vCPU-minutes."]}}